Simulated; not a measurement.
{"formula": "YCo3Si2", "space_group": "Imma", "property": "plasma frequency and Fermi velocity", "method": {"name": "r²SCAN", "program": "The DFT code and BoltzTraP2 26.3.1", "known_error": "In our tests on 28 metals, its plasma frequencies missed the measured ones by 13% in the median and were mostly too high, most of all in the magnets Fe and FeSn, at 1.7 and 2.6 times the measured."}, "notes": ["BoltzTraP2 interpolated the bands from 540 irreducible k-points. The sums over the Fermi surface are at 300 K, without spin–orbit coupling. The plasma frequency is Drude's, unscreened. All electrons are taken to have one mean free path λ, which isn't calculated. Correlations that make electrons heavier are left out.", "The remaining notes are on the crystal's structure and ground state.", "r²SCAN puts the magnetic metals Cr, Fe and Co too low in energy beside many of their compounds, so one that has been made can seem unstable, most of all where that element is among its competing phases."], "values": {"plasma_frequency_eV": 2.69, "rms_fermi_velocity_1e5_m_per_s": 3.63, "resistivity_times_mean_free_path_1e-16_ohm_m2": 26.7, "lowest_plasma_frequency_eV": 1.92, "highest_plasma_frequency_eV": 3.74, "resistivity_times_mean_free_path_along_best_axis_1e-16_ohm_m2": 16.0, "resistivity_times_mean_free_path_along_worst_axis_1e-16_ohm_m2": 41.3}, "structure": {"cell": {"a": 6.79, "b": 9.01, "c": 5.214}, "sites": [["Y", "4e", 0, 0.25, 0.7174], ["Co", "4c", 0.25, 0.25, 0.25], ["Co", "8f", 0.2778, 0, 0], ["Si", "8h", 0, 0.0798, 0.2041]], "relaxed_in": "r²SCAN", "starting_structure": "a guess, made by putting other elements into another crystal's structure, and relaxing or resizing it with learned potentials"}, "ground_state": {"method": "r²SCAN", "program": "dft", "energy_above_hull_meV_per_atom": 26, "magnetic_order": "none"}, "notes_on_the_results": {"notes": ["The plasma frequency is 3.74 eV along a, 1.99 along c and 1.92 along b, with a root mean square of 2.69. On their own k-mesh, these sums have 0.28 states per eV and atom at the Fermi level.", "The resistivity times λ is 16.0 × 10⁻¹⁶ Ω m² along a, 39.3 along c and 41.3 along b, with a harmonic mean of 26.7."]}, "run_times": {"this_property": ["r²SCAN single point with band energies, 5 runs (12 atoms, 288 k-points): from 9 s (bands at 102 k-points) to 20 s (bands at 320 k-points) on 16 vCPUs (AMD EPYC), summing to 80 s.", "BoltzTraP2, band interpolation and Boltzmann transport, 3 runs (12 atoms, 6 bands): from 3 s (102 irreducible k-points) to 4 s (540 irreducible k-points) on 4 vCPUs (AMD EPYC), summing to 11 s.", "Together these used 22 vCPU-minutes."]}}